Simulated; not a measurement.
{"formula": "Cm2AuP2O", "space_group": "C2/m", "property": "electric field gradients and quadrupole couplings", "method": {"name": "r²SCAN", "program": "dft", "known_error": "These runs use the DFT code's usual PAW data, as the ground state did."}, "notes": ["The gradients are for atoms at rest. Vzz is the tensor's principal value of largest size. A coupling is the size of eQVzz/h, for the isotope's tabulated quadrupole moment Q (Stone, IAEA, INDC(NDS)-0833, 2021). A site's number counts its element's sites in the structure's order.", "Spin–orbit coupling is left out, which can move the gradients at and beside Cm and Au. In our tests it moved some heavy elements' by next to nothing, and Bi's in Bi₂Se₃ by over half.", "The gradients are those of the magnetic state, whose order, uneven filling of the orbitals or slight distortion can give a site a gradient or an asymmetry that the structure's symmetry forbids. Where it makes a site's atoms differ, the largest is given. An NQR line leaves out the hyperfine field of that order, which would split it.", "The remaining notes are on the crystal's structure and ground state.", "Nearly all the compounds of Cm from which the hull is built are copies of like elements' compounds, so a missing competing phase is likelier than usual.", "r²SCAN can choose the wrong magnetic order in a metal."], "caution": "Some of these results are doubtful; see the notes after them.", "values": {"sites": {"Cm1": {"Vzz_1e21_V_per_m2": null}, "Cm2": {"Vzz_1e21_V_per_m2": null}, "Au": {"Vzz_1e21_V_per_m2": 56.3, "asymmetry": 0.29, "Vzz_axis": "at 90° to its shortest bond (to P)", "isotope": "197Au", "quadrupole_coupling_size_MHz": 744, "highest_NQR_line_MHz": 377}, "P1": {"Vzz_1e21_V_per_m2": -4.39, "asymmetry": 0.52}, "P2": {"Vzz_1e21_V_per_m2": 8.1, "asymmetry": 0.79}, "O": {"Vzz_1e21_V_per_m2": -0.33, "asymmetry": 0.34, "isotope": "17O", "quadrupole_coupling_size_MHz": 0.206, "highest_NQR_line_MHz": 0.061}}}, "structure": {"cell": {"a": 15.045, "b": 4.185, "c": 9.783, "beta": 130.38}, "sites": [["Cm", "4i", 0.1312, 0, 0.4501], ["Cm", "4i", 0.1763, 0, 0.12], ["Au", "4i", 0.4152, 0, 0.2028], ["P", "4i", 0.1486, 0, 0.7648], ["P", "4i", 0.4478, 0, 0.853], ["O", "4i", 0.2788, 0, 0.4277]], "relaxed_in": "r²SCAN", "starting_structure": "a guess, made by putting other elements into another crystal's structure, with its cell estimated from like compounds, by learned potentials and a fit to DFT's volumes"}, "ground_state": {"method": "r²SCAN", "program": "dft", "energy_above_hull_meV_per_atom": 6, "magnetic_order": "antiferromagnetic", "kind_of_order_is_decided_in_this_method": false}, "notes_on_the_results": {"notes": ["In 10²¹ V/m², Vzz comes out as +30.3 (asymmetry 0.57) at Cm1 and −26.4 (asymmetry 0.10) at Cm2. That isn't given as a value, since the f shell may be partly filled, and this calculation can't be relied on for which of its orbitals are filled.", "By Löwdin's projections in the DFT code, Au's d orbitals hold 9.56 electrons, and dxy + dx²−y² − (dxz + dyz)/2 − dz² is −0.08, with z along the axis of Vzz. These counts move charge from anions to cations, so they compare only between sites with like neighbours, and to about 0.03 electron. A positive imbalance makes Vzz more positive, but uneven p orbitals, which aren't counted, often outweigh it.", "The gradient at Au is less sure than the known error says. Those of linear gold(I) were 11 to 38% too small, and those of square-planar gold(III) up to 1.9 mm/s off, most of all where the measured one is near zero.", "At P1, P2 and O, a coarser mesh of k-points may change the gradient by up to a quarter, or by 0.04 × 10²¹ V/m² where it is small.", "The remaining notes are on the crystal's structure and ground state.", "The magnetic order is undecided, since the lowest states are too close to rank with confidence.", "The ground state's bands, in r²SCAN, touch or overlap only slightly, and that functional can close a real gap."]}, "run_times": {"this_property": ["r²SCAN single point with electric field gradients (24 atoms, 450 k-points, spin-polarised): 2.5 min on 16 vCPUs (Intel Xeon).", "r²SCAN single point with electric field gradients on a coarser k-mesh as a check (24 atoms, 225 k-points, spin-polarised): 73 s on 16 vCPUs (Intel Xeon).", "r²SCAN single point (24 atoms, 225 k-points, spin-polarised): 2.5 min on 16 vCPUs (Intel Xeon).", "Together these used 99 vCPU-minutes."]}}